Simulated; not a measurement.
{"formula": "GdFe2", "space_group": "Fd-3m", "property": "relaxed structure and ground state", "method": {"name": "vdW-DF3-opt2", "program": "VASP 6.6.1", "in_general": "The crystal is relaxed with density functional theory in VASP, a plane-wave PAW code, using vdW-DF3-opt2, a nonlocal van der Waals functional, with spin. DFT starts from a learned potential's guess (PET-MAD or PET-OMat) where that lies near the starting structure, and from the starting structure too where the guess goes far. A few collinear magnetic orders are tried wherever a moment survives, and the relaxation keeps the starting symmetry unless such an order lowers it. All this is at 0 K, for perfectly ordered crystals, without zero-point energy, spin–orbit coupling or a Hubbard U. VASP gives the energies, forces and stresses, and our own optimiser moves the atoms and the cell, with the stress corrected for the finite cutoff.", "caveats": ["This functional's exchange is a GGA's, which makes a magnetic insulator's gap far too narrow, or closes it. In our test rev-vdW-DF2 gave NiCl₂ 1.0 eV, where HSE06 gave 4.2."]}, "notes": ["This functional's exchange is a GGA's, which makes a magnetic insulator's gap far too narrow, or closes it. In our test rev-vdW-DF2 gave NiCl₂ 1.0 eV, where HSE06 gave 4.2."], "structure": {"origin_choice": 2, "cell": {"a": 7.203}, "sites": [["Gd", "8a", 0.125, 0.125, 0.125], ["Fe", "16d", 0.5, 0.5, 0.5]], "relaxed_in": "vdW-DF3-opt2", "starting_structure": "a calculated one from the Materials Project", "before_relaxation": {"space_group": "Fd-3m", "origin_choice": 2, "cell": {"a": 7.38}, "sites": [["Gd", "8a", 0.125, 0.125, 0.125], ["Fe", "16d", 0.5, 0.5, 0.5]]}}, "values": {"volume_Å3_per_atom": 15.57, "density_g_per_cm3": 9.56, "formation_energy_eV_per_atom": -0.097, "band_gap_eV": 0.0, "magnetic_order": "ferrimagnetic", "net_spin_moment_μB_per_formula_unit": 3.97, "largest_atomic_spin_moment_μB": 7.24}, "notes_on_the_results": {"notes": ["Relaxed GdFe₂: space group Fd-3m, 6 atoms in the primitive cell, 15.57 Å³ per atom, 9.56 g/cm³", "Neighbours: Gd has 12 Fe at 2.99 Å and 4 Gd at 3.12 Å. Fe has 6 Fe at 2.55 Å and 6 Gd at 2.99 Å [icosahedron].", "Formation energy: −0.097 eV per atom, from hcp Gd (space group P6_3/mmc, antiferromagnetic in vdW-DF3-opt2, unlike the real metal) and ferromagnetic bcc Fe (space group Im-3m).", "Magnetism: ferrimagnetic, with a net moment of 3.97 μB per formula unit (μ₀M = 0.990 T). Spins are parallel out to 2.55 Å, and opposed in all of the Fe–Gd pairs at 2.99 Å and in none of the Gd–Gd pairs at 3.12 Å. The moments within atomic spheres, whose radii are about 0.4 of each atom's shortest bond and so grow with it, are Gd 7.24, Fe −1.86 μB.", "This is the lowest state found from 18 collinear starts. On the structure relaxed from parallel spins, rougher runs with fewer k-points give the states these energies in meV per Gd or Fe atom, by the share of pairs that are opposed: this order (none of Fe–Fe at 2.55 Å, none of Gd–Gd at 3.12 Å and all of Fe–Gd at 2.99 Å), −84; none of Fe–Fe at 2.55 Å, all of Gd–Gd at 3.12 Å and half of Fe–Gd at 2.99 Å, −39; parallel, 0. With the full k-points, and relaxed only where that promised a gain, this state lies 82 meV per Gd or Fe atom below parallel spins. Relaxing this order promised next to no gain, so its structure is the one to which the parallel start relaxed. The list leaves out further states, from +13.7 up.", "Band gap (vdW-DF3-opt2): none, so it is a metal. The density of states at the Fermi level, averaged over about 0.1 eV, is 1.10 per eV per atom. Its spin polarisation is 0%."]}, "run_times": {"this_calculation": ["VASP, vdW-DF3-opt2 single point, 25 runs (spin-polarised): from 57 s (6 atoms, 4×4×4 k-mesh, light settings) to 2.2 h (12 atoms, 240 k-points) on 16 vCPUs, summing to 6.1 h.", "The learned potential PET-OMat, finite-difference Hessian to precondition DFT's relaxation, 4 runs: from 7 s (6 atoms) to 11 s (12 atoms) on 4 vCPUs, summing to 36 s.", "VASP, vdW-DF3-opt2 relaxation, 4 runs (spin-polarised): from 4.5 min (6 atoms, 6×6×6 k-mesh, 2 steps) to 59 min (12 atoms, 240 k-points, 5 steps) on 16 vCPUs, summing to 2.1 h.", "VASP, vdW-DF3-opt2 single point with band energies (6 atoms, 8×8×8 k-mesh, bands at 68 k-points, spin-polarised): 4.3 min on 16 vCPUs (AMD EPYC).", "Together these used 133 vCPU-hours."]}}